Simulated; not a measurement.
{"material": "amorphous SiO₂/largely crystalline HfO₂ with an oxide layer of 50% Eu and 50% La", "family": "dipole layers between amorphous silica and largely crystalline hafnia", "design": {"dopant": "La", "codopant": "Eu", "share": 50}, "added_cations_1e14_per_cm2": {"Eu": 3.63, "La": 3.63}, "method": "Learned potentials made this structure. NEP89 quenched the two films, and PET-MAD relaxed them, and then, with every mass set to 25 u, melted the middle of the stack at 5000 K, held it at 3200 K for 4.5 ps, cooled it to 1400 K in 9 ps and then to 100 K, and relaxed it. r²SCAN in VASP at 420 eV (PAW, Γ point, dipole correction) then relaxed it for up to 12 steps, towards 0.12 eV/Å. Atoms tagged 0 stayed where the potentials put them, and those tagged 2 moved as one body. A threshold shift is the vacuum step of a blank, which is the same stack with a layer of HfO₂, less this stack's. The learned potential is poor for open 4f shells, so it melted Y in place of Eu, and only the DFT relaxation tells the two apart. There Eu is trivalent, with its 4f electrons held in the core, so their levels are left out of the gap. Our DFT code has no PAW file of Eu, Gd or Yb with 4f in the core, so VASP calculated these cells. The undoped ones are our DFT code's.", "check_against_measurements": "This method missed its check: for six elements, differences between mean shifts were 0.32 V off, where 0.25 was allowed and predicting no change gives 0.44. That supports a large change's direction, and not its size. The other quantities are unchecked. No measured shift was compared for Eu.", "limits": "There is no silicon channel, gate metal or fixed charge, and the layer was put at the interface by hand. The potentials have no explicit long-range electrostatics. PET-MAD's energies favour large dipoles more than r²SCAN's do, so it probably exaggerates differences between layers. The slab's free faces can set its gap. The melt's height is fixed by an assumed volume for each oxide, which the added thickness mostly repeats.", "note": "This is one small glass. Its step scatters from glass to glass by 0.6 to 1.2 V, depending on the layer, so only the mean of many is a prediction. A state's shares are of its weight inside VASP's PAW spheres, and another division would give other shares.", "zero_of_the_shifts": "The blank only adds HfO₂ to HfO₂, which should shift nothing, yet its vacuum step lies 0.26 ± 0.05 V from that of the stack with no layer, for an unknown cause. So the zero of these shifts is unsure by about that much, and those from the blank were mostly more negative than the measured ones.", "threshold_shift_of_all_cells_V": {"mean": -0.536, "standard_error": 0.068, "cells": 127, "mean_from_the_stack_with_no_layer": -0.275}, "r2SCAN": {"vacuum_step_hafnia_less_silica_eV": -1.583, "slab_gap_eV": 4.215, "highest_filled_state_shares": {"Si": 0.0, "O": 0.95, "Hf": 0.0, "La": 0.02, "Eu": 0.03}, "lowest_empty_state_shares": {"Si": 0.0, "O": 0.15, "Hf": 0.84, "La": 0.0, "Eu": 0.01}, "threshold_shift_V": -0.043, "largest_force_left_eV_per_angstrom": 0.318, "dopants": {"Eu": {"effective_coordination_number": 5.08, "oxygen_bond_angstrom": 2.283, "share_of_its_oxygens_on_Si": 0.69, "share_of_its_oxygens_on_Hf": 0.38}, "La": {"effective_coordination_number": 4.88, "oxygen_bond_angstrom": 2.421, "share_of_its_oxygens_on_Si": 0.76, "share_of_its_oxygens_on_Hf": 0.35}}, "Si_O_Si_bridges": 37, "oxygens_on_one_Si": 22, "O_O_bonds": 0}, "structure_from_the_learned_potentials": {"cell_angstrom": [10.5, 10.5, 29.0], "elements": "Si Si O O Si O O Si O Si Si Si O O O O Si Si O O O O Si O O O O O Si O Si O O O O O Si O Si O Si O O O O O O O O O Si O Si Si Si Si O Si O O O O O Si Si O O O O O O Si O O O O O O Hf O O O O O Hf O O Hf O Hf O O Hf O O O Hf Hf O Hf Hf O O Hf O O O O Hf Hf O Hf Hf Hf O O O O Hf O O O O O O O Hf O Hf Hf O O Hf O O O O Hf Hf Hf O Hf O O La La Eu La O O O O O O O Eu O La Eu O O O O Eu", "tags": "10011110111001011101001010100101101010011100011111101000111000010011101011221221211222222111112112122221121222212121111222111111212221212121112211111111111111111111", "positions_angstrom": [[1.28, 1.69, 13.468], [10.06, 7.42, 6.203], [2.42, 7.739, 7.341], [3.589, 7.9, 9.603], [8.023, 8.131, 14.701], [0.985, 3.247, 9.618], [5.98, 3.256, 10.318], [6.4, 3.985, 6.749], [6.52, 0.234, 10.977], [0.682, 2.752, 15.976], [5.693, 9.453, 15.852], [7.18, 6.887, 5.896], [9.618, 8.591, 7.255], [1.068, 1.251, 16.523], [2.889, 2.609, 8.265], [0.77, 9.274, 9.675], [1.9, 2.494, 10.768], [7.48, 3.59, 9.619], [6.654, 5.325, 5.807], [5.151, 9.392, 14.334], [2.307, 5.9, 5.546], [6.117, 7.909, 5.166], [4.973, 3.16, 11.616], [0.992, 3.598, 6.739], [4.203, 5.054, 9.658], [8.722, 7.001, 5.337], [9.827, 7.464, 11.135], [6.251, 1.048, 8.313], [8.091, 9.01, 7.619], [5.185, 4.348, 12.708], [3.432, 8.661, 8.191], [2.135, 0.898, 10.397], [9.77, 10.108, 11.621], [0.709, 1.144, 8.187], [8.105, 2.009, 9.7], [4.889, 4.062, 7.319], [8.325, 3.659, 15.173], [2.571, 5.163, 8.02], [4.986, 8.916, 5.791], [2.554, 6.254, 11.401], [1.521, 0.07, 9.112], [1.471, 8.574, 12.173], [0.806, 8.001, 5.299], [0.138, 6.085, 6.964], [6.625, 2.439, 6.168], [3.405, 3.024, 11.068], [2.551, 0.703, 13.432], [4.835, 8.678, 17.037], [8.375, 9.651, 14.28], [8.283, 4.541, 10.638], [3.873, 6.478, 10.427], [2.778, 10.134, 8.184], [0.131, 8.852, 11.149], [1.266, 2.675, 8.074], [3.678, 4.028, 8.385], [6.469, 0.862, 6.688], [5.098, 6.952, 11.354], [1.986, 7.079, 12.708], [10.43, 0.938, 13.924], [7.447, 4.266, 7.948], [7.717, 10.283, 6.632], [4.834, 8.659, 7.397], [3.55, 8.438, 5.104], [7.197, 0.59, 9.561], [1.484, 5.181, 6.794], [7.299, 7.582, 7.382], [0.987, 2.529, 12.093], [7.979, 9.713, 9.08], [6.051, 0.45, 16.377], [5.354, 0.035, 5.763], [3.209, 7.297, 13.782], [2.321, 7.546, 5.726], [2.454, 9.671, 18.32], [5.34, 2.742, 18.001], [3.622, 4.4, 23.845], [6.067, 7.894, 23.892], [7.744, 0.907, 20.189], [6.387, 6.142, 22.08], [7.504, 0.894, 22.36], [2.658, 6.154, 18.224], [3.666, 6.139, 21.884], [7.831, 6.179, 18.197], [2.511, 7.854, 20.195], [8.92, 9.642, 21.883], [7.504, 4.393, 22.366], [8.874, 7.894, 23.841], [3.62, 0.895, 23.835], [2.255, 7.891, 22.362], [6.062, 0.89, 23.885], [1.256, 4.388, 18.663], [7.866, 2.618, 18.274], [0.106, 2.69, 18.416], [9.047, 9.641, 19.716], [7.771, 4.405, 20.131], [8.868, 0.896, 23.837], [5.026, 0.706, 19.525], [1.21, 7.916, 18.464], [10.168, 6.142, 23.469], [10.254, 7.941, 19.923], [2.255, 4.393, 22.366], [4.92, 9.64, 23.464], [6.386, 2.644, 22.078], [1.14, 9.643, 22.082], [6.618, 4.387, 18.332], [2.605, 4.446, 20.23], [6.066, 4.389, 23.896], [0.081, 6.123, 18.15], [8.914, 2.647, 21.884], [4.917, 6.14, 23.472], [2.252, 0.894, 22.364], [3.665, 2.65, 21.886], [9.165, 6.161, 19.756], [7.507, 7.892, 22.366], [4.002, 2.641, 19.695], [1.136, 6.141, 22.075], [10.267, 0.798, 19.991], [5.062, 7.993, 19.719], [4.678, 5.32, 15.22], [9.164, 2.646, 19.821], [8.872, 4.4, 23.842], [3.668, 9.64, 21.88], [1.135, 2.642, 22.075], [2.569, 0.891, 20.258], [7.726, 7.859, 20.161], [5.117, 4.401, 19.876], [10.301, 4.462, 20.102], [1.242, 0.927, 18.591], [7.518, 9.644, 18.289], [10.167, 9.641, 23.471], [3.998, 6.114, 19.755], [0.817, 7.89, 23.892], [0.811, 0.894, 23.893], [4.917, 2.642, 23.471], [5.294, 6.1, 17.994], [0.815, 4.39, 23.892], [5.141, 1.855, 12.612], [3.624, 7.893, 23.834], [3.772, 9.605, 19.811], [10.166, 2.643, 23.469], [6.569, 7.778, 18.335], [1.168, 4.209, 16.576], [6.6, 1.05, 18.299], [6.391, 9.641, 22.072], [8.914, 6.144, 21.883], [5.237, 3.138, 14.899], [4.238, 10.225, 12.322], [0.189, 5.986, 15.558], [8.288, 0.853, 12.661], [7.491, 2.723, 14.141], [1.523, 7.716, 16.358], [10.427, 9.629, 17.995], [9.367, 7.665, 15.468], [7.15, 4.139, 16.227], [2.582, 2.646, 18.362], [9.073, 4.889, 14.401], [5.314, 6.432, 13.365], [1.516, 2.88, 14.568], [0.167, 9.723, 15.478], [9.119, 5.838, 12.229], [0.727, 6.289, 13.391], [6.902, 8.262, 15.932], [7.519, 7.111, 13.535], [9.555, 2.825, 15.863], [3.678, 6.851, 16.328]]}, "structure_after_r2SCAN": {"cell_angstrom": [10.5, 10.5, 29.0], "elements": "Si Si O O Si O O Si O Si Si Si O O O O Si Si O O O O Si O O O O O Si O Si O O O O O Si O Si O Si O O O O O O O O O Si O Si Si Si Si O Si O O O O O Si Si O O O O O O Si O O O O O O Hf O O O O O Hf O O Hf O Hf O O Hf O O O Hf Hf O Hf Hf O O Hf O O O O Hf Hf O Hf Hf Hf O O O O Hf O O O O O O O Hf O Hf Hf O O Hf O O O O Hf Hf Hf O Hf O O La La Eu La O O O O O O O Eu O La Eu O O O O Eu", "tags": "10011110111001011101001010100101101010011100011111101000111000010011101011221221211222222111112112122221121222212121111222111111212221212121112211111111111111111111", "positions_angstrom": [[1.249, 1.774, 13.389], [10.06, 7.42, 6.203], [2.42, 7.739, 7.341], [3.586, 7.921, 9.606], [7.957, 8.302, 14.551], [0.972, 3.284, 9.581], [5.96, 3.205, 10.234], [6.4, 3.985, 6.749], [6.499, 0.219, 10.954], [0.753, 2.908, 15.825], [5.602, 9.583, 15.725], [7.18, 6.887, 5.896], [9.618, 8.591, 7.255], [1.051, 1.368, 16.321], [2.889, 2.609, 8.265], [0.789, 9.31, 9.646], [1.901, 2.546, 10.721], [7.468, 3.551, 9.565], [6.654, 5.325, 5.807], [4.961, 9.476, 14.262], [2.307, 5.9, 5.546], [6.117, 7.909, 5.166], [4.966, 3.148, 11.54], [0.992, 3.598, 6.739], [4.248, 5.069, 9.609], [8.722, 7.001, 5.337], [9.856, 7.555, 11.002], [6.251, 1.048, 8.313], [8.091, 9.01, 7.619], [5.26, 4.326, 12.608], [3.432, 8.661, 8.191], [2.153, 0.942, 10.376], [9.9, 10.159, 11.69], [0.709, 1.144, 8.187], [8.111, 1.975, 9.692], [4.889, 4.062, 7.319], [8.271, 3.772, 14.987], [2.571, 5.163, 8.02], [4.986, 8.916, 5.791], [2.597, 6.222, 11.345], [1.538, 0.096, 9.102], [1.546, 8.562, 12.095], [0.806, 8.001, 5.299], [0.138, 6.085, 6.964], [6.625, 2.439, 6.168], [3.394, 3.097, 11.002], [2.425, 0.684, 13.366], [4.804, 8.868, 16.985], [8.272, 9.847, 14.215], [8.267, 4.503, 10.564], [3.908, 6.48, 10.378], [2.778, 10.134, 8.184], [0.19, 8.901, 11.12], [1.266, 2.675, 8.074], [3.678, 4.028, 8.385], [6.469, 0.862, 6.688], [5.15, 6.958, 11.27], [2.003, 7.052, 12.631], [10.344, 1.168, 13.887], [7.447, 4.266, 7.948], [7.717, 10.283, 6.632], [4.834, 8.659, 7.397], [3.55, 8.438, 5.104], [7.188, 0.569, 9.549], [1.484, 5.181, 6.794], [7.299, 7.582, 7.382], [0.965, 2.599, 12.016], [7.979, 9.701, 9.081], [5.998, 0.595, 16.159], [5.354, 0.035, 5.763], [3.223, 7.277, 13.7], [2.321, 7.546, 5.726], [2.411, 9.774, 18.045], [5.333, 2.837, 17.737], [3.622, 4.505, 23.542], [6.068, 7.999, 23.59], [7.73, 1.018, 19.911], [6.388, 6.247, 21.778], [7.504, 0.999, 22.058], [2.624, 6.286, 18.019], [3.667, 6.244, 21.582], [7.814, 6.287, 17.931], [2.495, 7.989, 19.921], [8.921, 9.747, 21.581], [7.505, 4.498, 22.064], [8.875, 7.999, 23.539], [3.621, 1.0, 23.533], [2.256, 7.996, 22.06], [6.063, 0.995, 23.583], [1.266, 4.502, 18.454], [7.857, 2.717, 18.001], [0.117, 2.814, 18.162], [9.038, 9.749, 19.429], [7.759, 4.513, 19.85], [8.869, 1.001, 23.534], [5.012, 0.81, 19.262], [1.179, 8.028, 18.223], [10.169, 6.247, 23.167], [10.223, 8.041, 19.653], [2.256, 4.498, 22.064], [4.921, 9.745, 23.161], [6.386, 2.749, 21.776], [1.141, 9.748, 21.78], [6.594, 4.508, 18.075], [2.616, 4.55, 19.972], [6.067, 4.494, 23.593], [0.061, 6.206, 17.921], [8.915, 2.752, 21.582], [4.918, 6.246, 23.169], [2.253, 0.999, 22.062], [3.666, 2.755, 21.583], [9.146, 6.258, 19.477], [7.508, 7.997, 22.063], [4.007, 2.727, 19.426], [1.137, 6.246, 21.773], [10.237, 0.916, 19.719], [5.051, 8.076, 19.511], [4.562, 5.229, 15.126], [9.161, 2.762, 19.531], [8.873, 4.505, 23.539], [3.669, 9.745, 21.577], [1.136, 2.748, 21.772], [2.565, 0.967, 19.981], [7.718, 7.967, 19.886], [5.1, 4.493, 19.597], [10.28, 4.566, 19.852], [1.23, 1.025, 18.354], [7.494, 9.754, 18.03], [10.168, 9.746, 23.169], [4.004, 6.218, 19.495], [0.818, 7.995, 23.589], [0.812, 0.999, 23.591], [4.918, 2.748, 23.168], [5.291, 6.221, 17.77], [0.816, 4.495, 23.59], [5.053, 1.836, 12.533], [3.625, 7.998, 23.532], [3.772, 9.691, 19.497], [10.167, 2.748, 23.166], [6.548, 7.887, 18.112], [1.335, 4.339, 16.406], [6.594, 1.16, 18.068], [6.392, 9.746, 21.77], [8.915, 6.249, 21.581], [5.166, 3.086, 14.822], [4.123, 10.223, 12.195], [0.028, 6.003, 15.426], [8.29, 0.963, 12.535], [7.498, 2.685, 14.077], [1.433, 7.813, 16.142], [10.397, 9.742, 17.762], [9.294, 7.815, 15.307], [7.097, 4.253, 16.03], [2.572, 2.732, 18.14], [8.842, 5.04, 14.15], [5.384, 6.408, 13.305], [1.614, 2.981, 14.427], [0.181, 9.806, 15.249], [9.039, 5.929, 12.046], [0.714, 6.3, 13.278], [6.771, 8.34, 15.744], [7.492, 7.333, 13.341], [9.648, 3.23, 15.698], [3.609, 6.954, 16.07]]}, "run_times": ["melt and quench of 2 cells with the learned potential PET-MAD, 64 runs (164 atoms): 2,066 to 4,894 s each on 4 vCPUs (AMD EPYC, Intel Xeon).", "r²SCAN relaxation in VASP, 127 runs (164 atoms): 2,316 to 6,812 s each on 16 vCPUs (AMD EPYC, Intel Xeon).", "HSE06 single point in VASP, 4 runs (164 atoms): 1,960 to 2,099 s each on 16 vCPUs (AMD EPYC)."]}